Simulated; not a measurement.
{"formula": "C16H8Cl2N6NiO4", "space_group": "P-1", "property": "electronic permittivity and Born charges", "method": {"name": "HSE06 perturbation theory, with the ions held, on the structure from r²SCAN+rVV10, in its magnetic order", "program": "dft", "known_error": "In our tests of HSE06 on 15 magnetic insulators, beside four in which it gave no value or didn't finish, the electronic permittivity was typically 6% from the measured one, and no crystal's mean error was much over 10%, except in two compounds of Eu, whose values were 20 and 51% too high, but no tested crystal was molecular or hydrogen-bonded or was made of layers or chains."}, "notes": ["The indices and the reflectance, at normal incidence, hold well below the gap and above the vibrations, and the polarisability is by Clausius and Mossotti's relation. A single permittivity is a mean over directions, and the single index and the reflectance follow from the mean electronic permittivity. The principal indices are listed lowest first, and the birefringence is their spread.", "Tensors have x along a and y in the plane of a and b, and a Born tensor is that of the atom at its site's listed position, with a row for each direction of the field. An element's sites are numbered in the structure's order.", "The structure's stability wasn't tested in HSE06.", "The remaining notes are on the crystal's structure and ground state.", "Without a U, the gap in r²SCAN+rVV10 of a compound with moments on an open d shell can be several times too narrow.", "r²SCAN+rVV10 can choose the wrong magnetic order, or give one to a crystal that really has none."], "caution": "Some of these results are doubtful; see the notes after them.", "values": {"electronic_permittivity": 3.38, "refractive_index": 1.84, "principal_refractive_indices": [1.572, 1.849, 2.059], "birefringence": 0.488, "reflectance_below_the_gap": 0.087, "electronic_polarisability_Å3_per_formula_unit": 39.3, "electronic_permittivity_tensor": [[2.78, -0.45, -0.24], [-0.45, 3.18, 0.1], [-0.24, 0.1, 4.17]], "born_charges_e": [{"site": "Ni", "mean": 2.1, "tensor": [[2.33, 0.04, -0.06], [-0.01, 1.58, -0.02], [0.02, -0.27, 2.38]]}, {"site": "C1", "mean": 0.2, "tensor": [[0, -0.01, -0.03], [0.03, -0.03, -0.18], [-0.06, -0.12, 0.62]]}, {"site": "C2", "mean": -0.28, "tensor": [[-0.12, 0.09, 0.02], [0.03, -0.09, 0.13], [0.12, -0.16, -0.61]]}, {"site": "C3", "mean": 1.61, "tensor": [[1.05, -0.99, 0.03], [-0.86, 2.13, -0.27], [-0.08, 0.08, 1.64]]}, {"site": "C4", "mean": -0.26, "tensor": [[-0.07, 0.12, 0.26], [0.15, -0.22, -0.31], [0.08, -0.03, -0.5]]}, {"site": "C5", "mean": 0.03, "tensor": [[-0.07, 0.1, -0.18], [0.06, -0.24, 0.22], [-0.12, 0.07, 0.41]]}, {"site": "C6", "mean": 0.07, "tensor": [[0, -0.1, -0.06], [-0.08, 0.12, -0.04], [0, 0.01, 0.1]]}, {"site": "C7", "mean": 1.65, "tensor": [[1.02, -0.84, -0.07], [-0.88, 2.13, -0.2], [0.26, -0.72, 1.79]]}, {"site": "C8", "mean": 0.25, "tensor": [[0.08, -0.1, -0.28], [-0.17, 0.1, 0.5], [-0.29, 0.48, 0.57]]}, {"site": "O1", "mean": -1.07, "tensor": [[-0.73, 0.49, -0.26], [0.36, -1.41, 0.59], [-0.08, 0.26, -1.07]]}, {"site": "O2", "mean": -1.16, "tensor": [[-0.95, 0.64, 0.03], [0.64, -1.77, 0], [-0.2, 0.39, -0.75]]}, {"site": "N1", "mean": -1.14, "tensor": [[-0.59, 0.72, 0.08], [0.72, -1.5, 0.2], [-0.05, 0.26, -1.34]]}, {"site": "N2", "mean": -0.6, "tensor": [[-0.29, -0.05, 0.11], [-0.03, -0.2, 0.13], [0.13, 0.12, -1.32]]}, {"site": "N3", "mean": -0.61, "tensor": [[-0.34, 0.14, 0.39], [0.12, -0.32, -0.63], [0.35, -0.54, -1.18]]}, {"site": "H1", "mean": 0.25, "tensor": [[0.22, -0.02, 0.04], [0.02, 0.2, -0.02], [0.04, -0.06, 0.34]]}, {"site": "H2", "mean": 0.24, "tensor": [[0.23, -0.08, 0.08], [-0.06, 0.33, -0.14], [0.03, -0.06, 0.15]]}, {"site": "H3", "mean": 0.7, "tensor": [[0.52, -0.21, -0.24], [-0.17, 0.84, 0.26], [-0.24, 0.44, 0.74]]}, {"site": "H4", "mean": 0.26, "tensor": [[0.26, -0.01, 0.03], [0.02, 0.31, -0.03], [0.03, -0.05, 0.21]]}, {"site": "Cl", "mean": -1.18, "tensor": [[-1.37, 0.09, 0.07], [0.11, -1.16, -0.2], [0.08, -0.25, -1.01]]}]}, "structure": {"cell": {"a": 3.531, "b": 6.153, "c": 17.35, "alpha": 90.42, "beta": 98.35, "gamma": 91.9}, "sites": [["Ni", "1a", 0, 0, 0], ["C", "2i", -0.016, 0.0361, 0.8266], ["C", "2i", 0.0622, 0.9474, 0.5765], ["C", "2i", 0.0952, 0.9365, 0.6625], ["C", "2i", 0.093, 0.8543, 0.4471], ["C", "2i", 0.0944, 0.8213, 0.236], ["C", "2i", 0.1607, 0.7937, 0.5246], ["C", "2i", 0.1775, 0.7363, 0.3771], ["C", "2i", 0.212, 0.6306, 0.2045], ["O", "2i", 0.2288, 0.7955, 0.705], ["O", "2i", 0.331, 0.5642, 0.3737], ["N", "2i", 0.0586, 0.8688, 0.3134], ["N", "2i", 0.0784, 0.8669, 0.1082], ["N", "2i", 0.1968, 0.6673, 0.1278], ["H", "2i", 0.0871, 0.874, 0.8277], ["H", "2i", 0.2857, 0.6414, 0.5441], ["H", "2i", 0.2742, 0.5659, 0.0865], ["H", "2i", 0.3054, 0.4796, 0.2307], ["Cl", "2i", 0.5423, 0.2475, 0.0401]], "relaxed_in": "r²SCAN+rVV10", "starting_structure": "a measured one from the Crystallography Open Database"}, "ground_state": {"method": "r²SCAN+rVV10", "program": "dft", "energy_above_hull_meV_per_atom": 230, "magnetic_order": "ferromagnetic", "kind_of_order_is_decided_in_this_method": false}, "notes_on_the_results": {"notes": ["Light that passes straight through the layers has indices of 1.637 and 2.048, which differ by 0.411.", "Where the gap without exact exchange is narrow or closed, as it is here, HSE06's electronic permittivity can be far off.", "The remaining notes are on the crystal's structure and ground state.", "The crystal's relaxation moved far from the starting structure.", "Its volume ends 6% smaller than in the measured structure from which it began. The calculation leaves out thermal and zero-point expansion.", "The magnetic order is undecided, since the lowest states are too close to rank with confidence."]}, "run_times": {"this_property": ["HSE06 single point (37 atoms, 20 k-points, spin-polarised): 69 s on 16 vCPUs (Intel Xeon).", "HSE06 DFPT permittivity and Born charges with their ground state (37 atoms, 20 k-points, further k-points of its own for the field's response, spin-polarised): 19 min on 32 vCPUs (Intel Xeon).", "Together these used 10 vCPU-hours."]}}